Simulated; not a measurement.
{"formula": "Ca2Au3Sb", "space_group": "Pmm2", "property": "Mössbauer parameters", "of": {"nucleus": "197Au"}, "method": {"name": "r²SCAN", "program": "dft", "known_error": "Those of linear gold(I) were 11 to 38% too small, and those of square-planar gold(III) up to 1.9 mm/s off, most of all where the measured one is near zero."}, "notes": ["Spin–orbit coupling is left out, which can move the gradients at and beside Au and Sb. In our tests it moved some heavy elements' by next to nothing, and Bi's in Bi₂Se₃ by over half.", "The line was fitted to shifts from −1.47 to +2.45 mm/s, so one outside that range may be further off."], "structure": {"cell": {"a": 3.555, "b": 4.639, "c": 8.463}, "sites": [["Ca", "1a", 0, 0, 0], ["Ca", "1b", 0, 0.5, 0.4511], ["Au", "1c", 0.5, 0, 0.3106], ["Au", "1c", 0.5, 0, 0.6337], ["Au", "1d", 0.5, 0.5, 0.1351], ["Sb", "1d", 0.5, 0.5, 0.8035]], "relaxed_in": "r²SCAN", "starting_structure": "a calculated one, made by putting other elements into a structure from the Materials Project or the Crystallography Open Database and relaxing it with the learned potential PET-OMat"}, "values": {"sites": {"Au1": {"isomer_shift_mm_per_s": null, "quadrupole_splitting_mm_per_s": 4.04, "Vzz_1e21_V_per_m2": 36.1, "asymmetry": 0.58, "Vzz_axis": "along a"}, "Au2": {"isomer_shift_mm_per_s": null, "quadrupole_splitting_mm_per_s": 4.07, "Vzz_1e21_V_per_m2": 38.2, "asymmetry": 0.15, "Vzz_axis": "along a"}, "Au3": {"isomer_shift_mm_per_s": null, "quadrupole_splitting_mm_per_s": 3.28, "Vzz_1e21_V_per_m2": 30.9, "asymmetry": 0.03, "Vzz_axis": "along a"}}}, "ground_state": {"method": "r²SCAN", "program": "dft", "energy_above_hull_meV_per_atom": 50, "magnetic_order": "none"}, "notes_on_the_results": {"notes": ["The parameters are for atoms at rest. Velocities are for the γ ray of 77.3 keV. The splitting has the sign of eQVzz, for the ground level's tabulated quadrupole moment Q of +547 mb (Stone, IAEA, INDC(NDS)-0833, 2021). A site's number counts its element's sites in the structure's order.", "At Au1 the isomer shift comes out as +4.37 mm/s.", "At Au2 the isomer shift comes out as +3.32 mm/s.", "At Au3 the isomer shift comes out as +4.74 mm/s.", "By Löwdin's projections in the DFT code, Au1's d orbitals hold 9.72 electrons, and dxy + dx²−y² − (dxz + dyz)/2 − dz² is −0.03, with z along the axis of Vzz; Au2's d orbitals hold 9.72 electrons, and dxy + dx²−y² − (dxz + dyz)/2 − dz² is −0.06, with z along the axis of Vzz; Au3's d orbitals hold 9.70 electrons, and dxy + dx²−y² − (dxz + dyz)/2 − dz² is −0.04, with z along the axis of Vzz. These counts move charge from anions to cations, so they compare only between sites with like neighbours, and to about 0.03 electron. A positive imbalance makes Vzz more positive, but uneven p orbitals, which aren't counted, often outweigh it.", "The isomer shift is against a source in Pt, from the density at the nucleus by a straight line that is fitted to the measured shifts of 12 sites. It misses those by nearly a fifth of their range, so the shift isn't given as a value.", "The remaining notes are on the crystal's structure and ground state.", "Another structure of this formula, one from Alexandria in space group Fmmm, lies 10 meV per atom below the crystal."]}, "run_times": {"this_property": ["r²SCAN single point with electric field gradients (6 atoms, 2,856 k-points): 1.7 min on 4 vCPUs (Intel Xeon).", "r²SCAN single point with electric field gradients on a coarser k-mesh as a check (6 atoms, 1,300 k-points): 98 s on 4 vCPUs (Intel Xeon).", "r²SCAN single point (6 atoms, 630 k-points): 38 s on 4 vCPUs (AMD EPYC).", "Together these used 16 vCPU-minutes."]}}